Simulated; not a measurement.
{"formula": "RbRuO4", "space_group": "I4_1/a", "property": "relaxed structure and formation energy", "method": {"name": "r²SCAN", "program": "dft", "known_error": "On oxides and halides in our tests, it missed measured formation enthalpies by 0.07 eV per atom and volumes by 1% on average. Its competing phases and elements may have used any of our builds. Put on one zero, their energies agreed within 0.13 meV per atom in nine of ten, but about one magnetic run in fifty ended in another state."}, "notes": ["A learned potential took the relaxation's first steps, and DFT finished it. No distortion of lower symmetry was looked for, except any that an order of spins or orbitals brings, so the crystal may be unstable against one.", "The hull is built from a list of measured and predicted phases of these elements, in the same method. Most of those were relaxed by a learned potential and then loosely by DFT, which in a few left the potential's cell as it was.", "In our tests the cohesive energies of 22 transition metals missed by 0.4 eV per atom on average, and a compound carries its elements' errors in proportion.", "The formation energy is relative to bcc Rb, hcp Ru and O₂ molecules.", "Our list of phases has no other structure of this formula, so none was compared.", "The calculation leaves out spin–orbit coupling, which is strong on Ru, and can change or remove the moments, and with them the order and any gap.", "r²SCAN can choose the wrong magnetic order, or give one to a crystal that really has none."], "caution": "Some of these results are doubtful; see the notes after them.", "values": {"formation_energy_eV_per_atom": -1.221, "energy_above_hull_meV_per_atom": 0, "cohesive_energy_eV_per_atom": 4.29, "band_gap_eV": 0.23, "gap_is_direct": false, "least_direct_gap_eV": 0.36, "density_g_per_cm3": 3.71, "volume_Å3_per_atom": 18.69, "magnetic_order": "antiferromagnetic", "kind_of_order_is_decided_in_this_method": true, "net_moment_μB_per_formula_unit": 0.0, "dimensions_of_bonding": 3, "is_polar": false, "nearest_neighbours_Å": {"Ru–O": 1.72, "Rb–O": 2.93}, "neighbours": {"Rb": "8 O (4 at 2.93 and 4 at 2.95 Å) [RbO₈ triangular dodecahedron]", "Ru": "4 O at 1.72 Å [RuO₄ tetrahedron, angles 107 to 114°]", "O": "1 Ru at 1.72 Å and 2 Rb at 2.93 and 2.95 Å"}, "lowest_mixture_of_other_formulas": [{"formula": "Rb3Ru2O8", "space_group": "R-3m", "share_of_atoms": 0.637, "formation_energy_eV_per_atom": -1.386, "structure_is_from": "Alexandria"}, {"formula": "Rb2Ru7O18", "space_group": "P-1", "share_of_atoms": 0.265, "formation_energy_eV_per_atom": -1.219, "structure_is_by_analogy": true}, {"formula": "O2", "space_group": "C2/m", "share_of_atoms": 0.098, "formation_energy_eV_per_atom": -0.028, "structure_is_from": "the Materials Project"}], "energy_above_that_mixture_meV_per_atom": -12}, "structure": {"origin_choice": 2, "cell": {"a": 5.843, "c": 13.138}, "sites": [["Rb", "4a", 0, 0.25, 0.125], ["Ru", "4b", 0, 0.25, 0.625], ["O", "16f", 0.1109, 0.0286, 0.6964]], "relaxed_in": "r²SCAN", "before_relaxation": {"source": "a calculated one from the Alexandria database", "space_group": "I4_1/a", "origin_choice": 2, "cell": {"a": 5.931, "c": 13.671}, "sites": [["Rb", "4a", 0, 0.25, 0.125], ["Ru", "4b", 0, 0.25, 0.625], ["O", "16f", 0.1016, 0.0285, 0.6976]]}}, "notes_on_the_results": {"notes": ["The relaxed crystal is itself among the listed phases, one built by analogy with a form of RbTcO₄.", "The starting structure's symmetry leaves electrons in a partly filled degenerate level, so strains that split it were tried too, and led to this state.", "The band gap is indirect, from a point near k = (0.5, 0.17, 0) to Γ. The least direct gap lies at the zone-boundary point k = (0, 0, 1). Here k is in the reciprocal axes of the conventional cell.", "Without a U, the gap in r²SCAN of a compound with moments on an open d shell can be several times too narrow."]}, "run_times": {"relaxation_and_ground_state": ["The learned potential PET-MAD, first guess at the structure, which DFT may not use (12 atoms): 15 s on 4 vCPUs (Intel Xeon).", "r²SCAN single point, 9 runs (12 atoms): from 9 s (75 k-points, spin-polarised, light settings) to 37 s (128 k-points, spin-polarised, light settings) on 4 vCPUs (Intel Xeon), summing to 3.0 min.", "r²SCAN single point, 6 runs (spin-polarised): from 7 s (12 atoms, 200 k-points) to 14 s (24 atoms, 64 k-points, light settings) on 16 vCPUs (AMD EPYC), summing to 63 s.", "r²SCAN relaxation, 6 runs (12 atoms, spin-polarised): from 13 s (200 k-points, 8 steps) to 56 s (75 k-points, 8 steps) on 16 vCPUs, summing to 2.3 min.", "r²SCAN single point with band energies, 2 runs (12 atoms, 192 k-points, spin-polarised): 16 s (bands at 57 k-points) and 27 s (bands at 174 k-points) on 16 vCPUs (AMD EPYC).", "Together these used 77 vCPU-minutes."]}}